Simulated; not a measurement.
{"material": "amorphous Si₂N₂O", "defect": "interstitial Ca", "method": "These results are calculated by density functional theory, in the hybrid HSE06 unless a key names another functional. The film is modelled by 6 periodic cells, with no surface, which were chosen from 32 for a low energy, a wide gap and few dangling bonds. First the learned potential PET-MAD-S 1.6 quenched 1 from the melt at about 60 K/ps, with springs to keep hot anions from pairing; learned NEP potentials quenched 5 from the melt at about 4 K/ps and a chosen density, with springs against gas molecules, and the learned PET-MAD-S 1.6 annealed those. r²SCAN then aged each by keeping whichever of over 100 local disturbances lowered it, and r²SCAN+rVV10 relaxed it to zero stress. Plain r²SCAN then relaxed its atoms once more. Each site is a random hollow of a cell. The film only relaxes about the defect, and isn't melted or annealed with it, so an impurity that was there during growth may be bonded otherwise. The search can move the defect by a bond or more, and to another place at each charge. Our plane-wave PAW DFT code relaxed each charge at fixed volume and spin, first in r²SCAN (500 eV) from distorted starts and from the neighbouring charges' structures, and then in HSE06 (450 eV) from the best of those, at the k-point (¼, ¼, ¼), with Γ too for the band edges. Spin–orbit coupling and zero-point motion are left out. Charged cells have Kumagai and Oba's correction, and vertical levels that of Gake et al., both in our own code, with the film's dielectric constants from perturbation theory in r²SCAN, at Γ in one to three of its cells. A carrier that is trapped away from the defect gets a point charge of its own, even in a neutral cell. Where such a neutral has one pair and no spin, the defect's point charge is shifted by the dipole of the ions' moves. With a distant carrier the correction is rough, and can be off by more than the error stated below.", "known_error": "In our tests, mostly on vacancies, H and main-group guests in oxides and nitrides, a site's thermodynamic level in HSE06 moved by 0.05 eV in VASP at the same structures (root mean square), by 0.2 in a cell four times as large, and by 0.2 with 60% more starts, which moved a mean of six sites by 0.1. Most hardly moved, and a few by 1 eV or more. Those starts moved HSE06's vertical levels by 0.4 eV, and formation energies in both HSE06 and r²SCAN by 0.2, apart from two sites in Si₃N₄. Where we compared them, HSE06's gaps of such cells lay from about 1.5 eV under measured ones (SiO₂ and AlN) to about 1 over (Nb₂O₅), so whether a level near an edge is in a real film's gap isn't settled.", "check_against_measurements": "We found no measured level of an identified defect in an amorphous nitride. In HSE06, eleven vertical levels in amorphous oxides were 0.9 eV from measured absorption, photoemission and detrapping energies (root mean square), which misses our bar of 0.6, though an absorption also has the attraction that these leave out. The error in a change was 1.2 eV, against 2.1 for predicting none. HSE06's thermodynamic levels in two silicate glasses failed against redox potentials in melts: under 80% of pairs were in order, and changes were worse than predicting none. A melt compensates each charge and these cells don't, and the errors follow the defect's charge, by about 1 eV for each unit.", "definitions": "A level is the Fermi level at which two relaxed charges are equal in energy, whatever barrier lies between them. A vertical level keeps the atoms of its first charge, and has no attraction between electron and hole. Each method's edges are its own highest filled and lowest empty levels of the same cell with nothing added. They can be tail states, and they and the film's own traps can lie on the miscoordinated atoms that a fast quench leaves. U is the level at which a charge gains an electron less that at which it loses one. It is given only at sites where every carrier is on or beside the defect, and the spin on the Ca changes in both steps with no bond between anions made or broken, so its mean needn't be the difference of the mean levels. A carrier counts as spread if under about half of it lies in a sphere of 15 atoms' volume. So small a cell can't hold a shallow, hydrogen-like state. A state with no unpaired electron is spin-restricted. Each method has its own state of each charge, which is the lowest that it found before any correction, except that one with a spread carrier has to be 0.7 eV lower to count, and one with a carrier trapped elsewhere 0.5 eV. Charges that weren't tried can be lower, as the film itself can trap further carriers. A bond is any contact within 0.45 Å of the covalent radii's sum that no third atom bridges at over 80°. But two cations, or two anions, that have two N or O neighbours in common count as bonded only if they share a filled orbital near the gap. Formation energies have the Fermi level at the method's own valence edge, and exchange atoms with fcc Ca. They leave out what the glass itself gained, where undoing the defect shows a gain. If the Ca held all the change, its formal valence would be the charge. An atom's spin or share is that in its Voronoi cell. Where a state lists contacts between the film's cations, two that have an N or O neighbour in common appear only if they share a filled orbital near the gap. A real bond can be missing from that list.", "charges_tried": ["+2", "+1", "0"], "site": "2 of 6", "place_angstrom": [0.91, 10.31, 5.0], "the_host_cells_atoms_by_number_of_bonds_in_r2scan": {"N": {"3": 44}, "O": {"2": 21, "3": 1}, "Si": {"4": 43, "5": 1}}, "structure_before_relaxing_made_from_the_r2scan_host": {"lattice_angstrom": [[11.263, -0.016, 0.034], [-0.017, 10.903, 0.056], [0.034, 0.056, 10.665]], "positions_angstrom": {"N1": [6.02, 0.72, 3.54], "N2": [8.65, 7.94, 7.77], "N3": [4.71, 7.51, 4.01], "N4": [7.74, 3.04, 8.18], "N5": [6.32, 3.41, 5.76], "N6": [2.37, 7.29, 5.45], "N7": [6.5, 10.7, 0.97], "N8": [9.62, 5.68, 1.91], "N9": [10.69, 3.6, 8.2], "N10": [6.73, 6.62, 5.93], "N11": [1.25, 10.53, 1.09], "N12": [2.36, 8.03, 0.31], "N13": [1.79, 3.39, 8.07], "N14": [4.74, 6.95, 9.86], "N15": [2.64, 7.97, 8.29], "N16": [6.69, 5.69, 8.48], "N17": [4.61, 8.49, 6.54], "N18": [7.08, 6.24, 0.83], "N19": [3.99, 10.61, 2.2], "N20": [11.16, 1.14, 9.6], "N21": [6.16, 3.87, 10.51], "N22": [10.05, 3.63, 3.53], "N23": [0.13, 8.1, 6.72], "N24": [7.45, 0.67, 6.04], "N25": [9.88, 1.01, 4.5], "N26": [3.45, 3.3, 0.99], "N27": [0.91, 2.76, 0.24], "N28": [10.05, 10.53, 7.37], "N29": [9.3, 9.41, 5.38], "N30": [0.41, 9.38, 9.29], "N31": [7.08, 8.58, 10.02], "N32": [9.05, 10.04, 9.87], "N33": [0.37, 3.45, 5.36], "N34": [3.88, 5.75, 7.33], "N35": [4.93, 4.99, 4.56], "N36": [2.87, 6.47, 2.73], "N37": [0.07, 6.18, 4.13], "N38": [4.34, 9.75, 10.13], "N39": [4.14, 2.52, 3.79], "N40": [4.3, 4.11, 8.98], "N41": [4.5, 10.82, 5.25], "N42": [9.05, 2.83, 6.14], "N43": [6.81, 9.15, 4.66], "N44": [0.33, 7.7, 1.61], "O45": [0.87, 5.58, 6.73], "O46": [2.13, 9.99, 6.81], "O47": [8.67, 4.71, 10.08], "O48": [5.34, 8.25, 1.4], "O49": [2.15, 9.01, 3.32], "O50": [10.62, 1.09, 1.84], "O51": [9.45, 7.24, 10.31], "O52": [1.65, 5.37, 0.57], "O53": [4.24, 11.06, 7.78], "O54": [6.55, 0.19, 8.98], "O55": [9.15, 7.69, 3.39], "O56": [7.66, 3.94, 2.01], "O57": [3.64, 3.22, 6.32], "O58": [5.13, 4.85, 2.14], "O59": [8.9, 5.35, 7.1], "O60": [8.79, 10.11, 2.89], "O61": [8.21, 1.54, 2.19], "O62": [2.38, 0.68, 3.57], "O63": [4.5, 1.57, 9.88], "O64": [5.68, 2.27, 1.63], "O65": [7.86, 5.13, 4.17], "O66": [1.39, 3.97, 2.74], "Si67": [9.17, 3.78, 7.54], "Si68": [4.98, 9.83, 1.1], "Si69": [5.76, 7.96, 5.31], "Si70": [3.78, 10.08, 6.59], "Si71": [7.27, 4.25, 9.29], "Si72": [7.35, 10.28, 10.2], "Si73": [10.47, 6.95, 2.75], "Si74": [2.31, 10.43, 2.49], "Si75": [4.16, 0.69, 3.67], "Si76": [7.44, 2.35, 6.53], "Si77": [3.55, 8.22, 9.74], "Si78": [7.74, 6.49, 7.34], "Si79": [1.84, 6.79, 1.35], "Si80": [8.65, 8.37, 9.45], "Si81": [8.77, 5.95, 0.44], "Si82": [2.97, 7.76, 3.92], "Si83": [6.52, 4.7, 1.21], "Si84": [4.6, 3.12, 10.29], "Si85": [6.26, 10.78, 5.0], "Si86": [4.7, 3.4, 5.12], "Si87": [1.82, 3.86, 1.15], "Si88": [3.39, 7.29, 6.86], "Si89": [8.44, 8.99, 4.02], "Si90": [8.8, 4.58, 2.96], "Si91": [10.44, 10.63, 9.03], "Si92": [3.3, 4.08, 7.65], "Si93": [0.54, 2.77, 9.19], "Si94": [6.69, 1.04, 2.08], "Si95": [9.17, 0.13, 5.87], "Si96": [4.92, 0.19, 9.16], "Si97": [4.42, 5.98, 3.3], "Si98": [4.96, 5.7, 8.7], "Si99": [6.57, 5.06, 5.15], "Si100": [0.39, 1.11, 0.57], "Si101": [9.43, 0.71, 2.86], "Si102": [6.05, 7.44, 0.16], "Si103": [0.29, 4.42, 3.88], "Si104": [0.62, 4.0, 6.96], "Si105": [0.92, 8.96, 0.34], "Si106": [0.73, 6.83, 5.68], "Si107": [1.29, 8.92, 7.8], "Si108": [9.85, 8.82, 6.84], "Si109": [4.48, 3.11, 2.29], "Si110": [10.15, 2.64, 4.91], "Ca111": [0.91, 10.31, 5.0]}}, "gap_in_hse06_ev": 4.63, "gap_in_r2scan_ev": 3.67, "levels": [{"charges": "+2/+1", "above_valence_edge_in_hse06_ev": 2.44, "below_conduction_edge_in_hse06_ev": 2.18, "above_valence_edge_in_r2scan_ev": 1.77, "notes_on_hse06": ["Here a carrier lies mainly on the film's atoms beyond the defect's first neighbours at charge +1, in a trap that the film has anyway or that the defect made."]}, {"charges": "+1/0", "above_valence_edge_in_hse06_ev": 2.72, "below_conduction_edge_in_hse06_ev": 1.91, "above_valence_edge_in_r2scan_ev": 2.13, "notes_on_hse06": ["Here a carrier lies mainly on the film's atoms beyond the defect's first neighbours at charge +1 and 0, in a trap that the film has anyway or that the defect made."]}], "states_in_hse06": [{"charge": "+2", "unpaired_electrons": 0, "lowest_of_the_charges_tried_at_fermi_levels": "below 2.44 eV", "formation_energy_in_r2scan_ev": -6.16, "correction_included_in_hse06_ev": 1.6, "bonds_of_the_added_Ca": "O at 2.23, O at 2.44, O at 2.49, N at 2.53 Å", "other_minima": [{"uncorrected_energy_over_this_in_hse06_ev": 0.23, "unpaired_electrons": 0}], "unpaired_electrons_tried_in_either_method": [0], "starts": {"HSE06": 2, "r²SCAN": 9}, "largest_force_ev_per_angstrom": 0.015, "relaxed_positions_of_atoms_that_moved_over_0.15_angstrom": {"N13": [1.76, 3.28, 7.97], "Ca111": [1.98, 12.35, 5.72]}}, {"charge": "+1", "unpaired_electrons": 1, "carriers": "some trapped elsewhere in the film", "lowest_of_the_charges_tried_at_fermi_levels": "above 2.44 eV and below 2.72 eV", "formation_energy_in_r2scan_ev": -4.4, "correction_included_in_hse06_ev": 0.77, "bonds_of_the_added_Ca": "O at 2.29, O at 2.32, N at 2.49, N at 2.62, N at 2.63 Å", "atoms_with_most_spin": [{"atom": "Si105", "spin": 0.64, "from_the_added_atom_angstrom": 5.6, "bonds": "N at 1.74, N at 1.77, N at 1.77 Å"}], "other_minima": [{"uncorrected_energy_over_this_in_hse06_ev": 1.24, "unpaired_electrons": 1}], "unpaired_electrons_tried_in_either_method": [1], "starts": {"HSE06": 2, "r²SCAN": 19}, "largest_force_ev_per_angstrom": 0.015, "relaxed_positions_of_atoms_that_moved_over_0.15_angstrom": {"N6": [2.47, 7.18, 5.38], "N7": [6.45, 10.77, 0.82], "N8": [9.51, 5.83, 1.97], "N11": [1.32, 10.51, 1.24], "N12": [2.19, 7.97, 0.29], "N13": [1.78, 3.19, 8.03], "N15": [2.56, 8.12, 8.17], "N20": [11.29, 0.99, 9.6], "N23": [0.17, 7.81, 6.38], "N28": [10.16, 11.76, 7.22], "N29": [9.44, 9.58, 5.71], "N30": [-0.22, 9.42, 8.12], "N32": [8.9, 10.21, 9.5], "N33": [0.31, 3.25, 5.32], "N37": [0.17, 5.93, 4.08], "N38": [4.17, 9.8, 10.15], "N42": [8.86, 3.1, 6.03], "N43": [6.96, 9.15, 4.83], "N44": [0.42, 7.62, 1.92], "O45": [1.08, 5.35, 6.61], "O46": [2.1, 9.91, 6.38], "O49": [2.32, 9.02, 3.35], "O51": [9.4, 7.43, 10.4], "O52": [1.58, 5.29, 0.68], "O53": [3.88, 10.98, 7.79], "O54": [6.3, 0.17, 8.8], "O55": [9.39, 7.67, 3.84], "O60": [8.92, 10.03, 3.05], "O62": [2.41, 0.62, 3.75], "O66": [1.43, 3.73, 2.76], "Si72": [7.22, 10.35, 9.98], "Si73": [10.5, 6.87, 2.93], "Si75": [4.34, 0.69, 3.69], "Si77": [3.38, 8.26, 9.73], "Si81": [8.71, 6.1, 0.46], "Si89": [8.64, 9.02, 4.31], "Si91": [10.29, 10.91, 8.66], "Si95": [9.17, 0.33, 5.96], "Si96": [4.69, 0.19, 9.11], "Si103": [0.31, 4.23, 3.82], "Si104": [0.6, 3.85, 6.95], "Si105": [0.79, 8.9, 0.75], "Si106": [0.88, 6.56, 5.53], "Si107": [1.2, 8.83, 7.37], "Si108": [10.02, 8.57, 6.96], "Si110": [9.95, 2.72, 4.87], "Ca111": [0.95, 11.75, 5.57]}}, {"charge": "0", "unpaired_electrons": 0, "carriers": "some trapped elsewhere in the film", "lowest_of_the_charges_tried_at_fermi_levels": "above 2.72 eV", "formation_energy_in_r2scan_ev": -2.27, "correction_included_in_hse06_ev": 0.38, "bonds_of_the_added_Ca": "O at 2.29, O at 2.31, N at 2.51, N at 2.62, N at 2.63 Å", "trapped_pairs": [{"what": "a pair of electrons", "mainly_on": [{"atom": "Si105", "share": 0.54, "from_the_added_atom_angstrom": 5.7, "bonds": "N at 1.85, N at 1.89, N at 1.92 Å"}]}], "unpaired_electrons_tried_in_either_method": [0, 2], "starts": {"HSE06": 1, "r²SCAN": 21}, "largest_force_ev_per_angstrom": 0.031, "relaxed_positions_of_atoms_that_moved_over_0.15_angstrom": {"N6": [2.48, 7.18, 5.38], "N7": [6.46, 10.76, 0.81], "N8": [9.5, 5.83, 1.97], "N11": [1.38, 10.57, 1.25], "N12": [2.19, 8.0, 0.31], "N13": [1.78, 3.2, 8.02], "N15": [2.55, 8.13, 8.17], "N20": [11.3, 1.0, 9.6], "N23": [0.17, 7.79, 6.37], "N28": [10.16, 11.76, 7.22], "N29": [9.45, 9.58, 5.68], "N30": [-0.23, 9.44, 8.07], "N32": [8.89, 10.21, 9.47], "N33": [0.31, 3.24, 5.32], "N37": [0.16, 5.92, 4.09], "N38": [4.19, 9.79, 10.15], "N42": [8.87, 3.11, 6.02], "N43": [6.97, 9.15, 4.83], "N44": [0.42, 7.64, 1.95], "O45": [1.09, 5.33, 6.6], "O46": [2.11, 9.91, 6.38], "O49": [2.33, 9.03, 3.38], "O51": [9.39, 7.39, 10.35], "O52": [1.59, 5.32, 0.7], "O53": [3.87, 10.98, 7.79], "O54": [6.29, 0.17, 8.8], "O55": [9.38, 7.66, 3.83], "O60": [8.91, 10.03, 3.04], "O62": [2.46, 0.61, 3.76], "O66": [1.43, 3.73, 2.76], "Si72": [7.22, 10.35, 9.97], "Si73": [10.51, 6.88, 2.92], "Si75": [4.34, 0.68, 3.7], "Si77": [3.36, 8.26, 9.76], "Si89": [8.64, 9.02, 4.3], "Si91": [10.31, 10.91, 8.66], "Si95": [9.18, 0.33, 5.96], "Si96": [4.69, 0.19, 9.12], "Si103": [0.31, 4.23, 3.81], "Si104": [0.61, 3.84, 6.94], "Si105": [0.62, 8.94, 0.59], "Si106": [0.89, 6.55, 5.52], "Si107": [1.2, 8.83, 7.37], "Si108": [10.02, 8.57, 6.94], "Si110": [9.96, 2.71, 4.86], "Ca111": [0.94, 11.72, 5.54]}}]}